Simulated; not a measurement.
{"formula": "Nb5B6", "space_group": "Cmmm", "property": "lattice thermal conductivity", "of": {"temperature_K": 300}, "method": {"name": "the phonons' Boltzmann equation with three-phonon, four-phonon and isotope scattering but none by electrons, and wave-like tunnelling between branches, on forces from r²SCAN", "program": "The DFT code, phono3py 4.13 and FourPhonon 1.3, with our own scripts for the force constants", "known_error": "In our test on six metals, against the lattice's part in published calculations that have the electrons' scattering, three came within 15% and three were about 2 to 4 times too high, and four carbides and nitrides that we checked for their high values were 4 to 9 times too high."}, "notes": ["The conductivity is a mean over directions, for the perfect lattice as it is at 0 K, whether or not that survives to this temperature.", "The force constants were fitted to the forces in 126 randomly displaced supercells, without the long-range forces of Born charges, which need a gap.", "In r²SCAN the crystal has no gap, or one of under 0.1 eV. Heat that electrons carry, which is most of a good metal's, is left out, and so is their scattering of phonons. In our test, InAs, InSb and black phosphorus, whose calculated gaps are under 0.1 eV, came within 13% of their measured conductivities. Cu, TiC and θ-TaN came within 15% of the lattice's part in published calculations that have that scattering, but W was 4 times as high. Al was about 2 to 3.5 times as high as published even without it.", "The strongest bonds set the cubic forces' share, which says little of a loosely held atom.", "The carriers' medians are weighted by the heat that each mode carries, and that of the free path needn't be the product of the other two. These medians follow whichever modes still carry the heat, so more scattering can raise them.", "Branches are counted from the lowest at each wavevector.", "The phonons' mesh has 858 wavevectors, and a listed mode's share of the heat is that of all its equivalent wavevectors together. The modes nearest Γ also stand for the longer waves that the mesh misses, so their shares, and those of the lowest frequencies, depend on the mesh.", "The grains' walls are taken to scatter every phonon.", "The heat capacity and the diffusivity too are the vibrations' alone.", "The supercells' electrons are smeared by 0.2 eV, which weakens any anomaly that comes from the Fermi surface.", "Wavevectors q are in the reciprocal axes of the conventional cell."], "caution": "Some of these results are doubtful; see the notes after them.", "values": {"conductivity_W_per_m_K": 110, "conductivity_by_axis_W_per_m_K": {"a": 120, "b": 70, "c": 130}, "isotopically_pure_conductivity_W_per_m_K": 110, "conductivity_in_100_nm_grains_W_per_m_K": 36, "lattice_thermal_diffusivity_mm2_per_s": 39, "isochoric_heat_capacity_MJ_per_m3_K": 2.72, "heat_carriers": {"median_free_path_nm": 220, "median_speed_km_per_s": 4.0, "median_lifetime_ps": 52, "percent_of_heat_capacity_that_carries_half_the_heat": 3.3}, "frequency_below_which_heat_is_carried_cm-1": {"50%": 163, "90%": 211}, "percent_of_heat_by_frequency_cm-1": {"0 to 50": 3, "50 to 75": 6, "75 to 100": 6, "100 to 125": 9, "125 to 150": 15, "150 to 175": 21, "175 to 200": 23, "200 to 225": 11, "225 to 250": 3, "over 250": 2}, "percent_of_heat_by_branch": {"1": 19, "2": 15, "3": 21, "4": 11, "5": 12, "6": 8, "7 to 33": 14}, "modes_that_carry_the_most_heat": [{"branch": 3, "at": "q = (0, 0, 1/11)", "equivalent_wavevectors": 2, "frequency_cm-1": 74, "speed_km_per_s": 7.8, "lifetime_ps": 120, "percent_of_heat": 1.3}, {"branch": 4, "at": "q = (0, 1/3, 2/11)", "equivalent_wavevectors": 4, "frequency_cm-1": 146, "speed_km_per_s": 6.5, "lifetime_ps": 160, "percent_of_heat": 1.3}, {"branch": 3, "at": "q = (1/13, 1/3, 1/11)", "equivalent_wavevectors": 8, "frequency_cm-1": 113, "speed_km_per_s": 7.8, "lifetime_ps": 40, "percent_of_heat": 1.2}, {"branch": 5, "at": "q = (2/13, 1/3, 1/11)", "equivalent_wavevectors": 8, "frequency_cm-1": 158, "speed_km_per_s": 6.6, "lifetime_ps": 73, "percent_of_heat": 1.2}, {"branch": 3, "at": "q = (0, 1/3, 0)", "equivalent_wavevectors": 2, "frequency_cm-1": 42, "speed_km_per_s": 8.6, "lifetime_ps": 200, "percent_of_heat": 1.1}, {"branch": 3, "at": "q = (1/13, 1/3, 0)", "equivalent_wavevectors": 4, "frequency_cm-1": 81, "speed_km_per_s": 8.2, "lifetime_ps": 63, "percent_of_heat": 1.1}, {"branch": 5, "at": "q = (1/13, 2/3, 1/11)", "equivalent_wavevectors": 8, "frequency_cm-1": 131, "speed_km_per_s": 7.3, "lifetime_ps": 51, "percent_of_heat": 1.1}, {"branch": 3, "at": "q = (1/13, 0, 0)", "equivalent_wavevectors": 2, "frequency_cm-1": 70, "speed_km_per_s": 8.3, "lifetime_ps": 92, "percent_of_heat": 1.1}], "heat_capacity_weighted_anharmonic_linewidth_percent_of_frequency": 0.23, "cubic_forces_at_classical_thermal_displacements_percent_of_harmonic": 11, "four_phonon_percent_of_heat_carrying_phonons_scattering": 3, "tunnelling_percent_of_conductivity": 0}, "structure": {"cell": {"a": 3.155, "b": 22.804, "c": 3.304}, "sites": [["Nb", "2a", 0, 0, 0], ["Nb", "4i", 0, 0.3858, 0], ["Nb", "4j", 0, 0.1943, 0.5], ["B", "4i", 0, 0.2726, 0], ["B", "4j", 0, 0.0818, 0.5], ["B", "4j", 0, 0.4604, 0.5]], "relaxed_in": "r²SCAN", "starting_structure": "a calculated one from the Materials Project"}, "ground_state": {"method": "r²SCAN", "program": "dft", "energy_above_hull_meV_per_atom": 0, "magnetic_order": "none"}, "notes_on_the_results": {"notes": ["Its phonons live so long that scattering by electrons, which is left out, may well dominate. So the conductivity may be several times too high, and fall too fast with temperature.", "The conductivity would be 4% higher without four-phonon scattering, and 7% lower in the relaxation-time approximation.", "Our own correction for the longest sound waves, which phono3py's mesh samples poorly, gives 5% of the conductivity.", "A separate calculation of its harmonic spectrum, by frozen waves, found no imaginary mode at its own wavevectors."]}, "run_times": {"this_property": ["Drawing of randomly displaced supercells: 2 s on 4 vCPUs (AMD EPYC).", "r²SCAN single point, 130 runs: from 6 s (33 atoms, 48 k-points) to 56 s (55 atoms, 48 k-points) on 16 vCPUs, summing to 38 min.", "phono3py and FourPhonon, phonon Boltzmann transport with three-phonon scattering and randomly sampled four-phonon processes, after a fit of force constants to given forces (11 atoms, 858 three-phonon q-points): 4.1 min on 16 vCPUs (Intel Xeon).", "Together these used 11 vCPU-hours."]}}